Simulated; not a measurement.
{"title": "Diffusion of Au through HfN, by N vacancies", "series": ["Au in conducting nitrides, on a non-metal's site", "Guests in HfN, on the N site"], "method": "Plane-wave PAW DFT in our DFT code, in a neutral periodic cell of the ideal crystal, of fixed size, at 0 K, with no zero-point energy or spin–orbit coupling. The learned potential PET-OMat-S 1.0 proposed starting structures, and gives none of the values. r²SCAN relaxed them with quicker settings: a 2×2×2 k-mesh, a smearing of 0.2 eV, coarser grids, larger cores for a host's late metals, and plane waves that fade out around 390 eV. r²SCAN's energies are single points at those structures, on a 6×6×6 mesh (interpolated from a coarser one) with that cutoff at 510 eV and a search for lower electronic and magnetic states, and are extrapolated from a smearing of 0.1 eV to none. PBEsol, RPBE and optB86b-vdW gave single points on the coarse mesh, with spin only where r²SCAN has moments and with those structures stretched to each one's own lattice, and take r²SCAN's correction for the mesh.", "search": "The potential found 6 forms and tried 70 paths between them. r²SCAN then made 6 relaxations, screened the saddles that could matter by single points, and made 4 climbing-image elastic bands, from bent starts. No saddle's vibrations were calculated. The search allows one vacancy, within 5.8 Å of the guest, and at most one host atom on a wrong site, so it leaves out clusters of vacancies. This is diffusion through the perfect lattice, while in a real film grain boundaries are often much faster.", "definitions": "The migration barrier is the highest saddle of the lowest path found on which the guest can travel without end, over the defect's lowest form. The pair has to travel as a whole, so the vacancy must also get round the guest, or leave it and come back. A binding energy is positive where the two attract. The activation energies are the highest saddle over the lone guest on its site, with and without the cost of making the vacancy, and hold at low temperature while few guests are paired. But where a vacancy costs less than the binding energy, most guests on these sites are paired in equilibrium, so the one with equilibrium vacancies counts from the pair, and equals the migration barrier. Clusters aren't allowed for. A guest that prefers another sort of site has to pay that difference too. A removed host atom goes to a reservoir at either of two limits. Each is where the host meets that pure element (hexagonal close-packed Hf; N₂ gas) or, if that comes first, where the other element's vacancies cost nothing. Each method has its own limits, which are named as in r²SCAN. These are outer bounds, which ignore antisites, the host's other compounds and any that the guest would form. A relaxation volume is by how much the defect would swell a free crystal, and directions are on the conventional cell's three axes.", "known_errors": "Against measurements, the main method's activation energies with equilibrium vacancies, taken at a pure element's chemical potential or midway between the two and not at these records' narrower limits, were 51% off on average (2.25 eV, and at worst 101% too high, for Mo in MoSi₂) for 10 cases in TiC, ZrC, NbC, NiAl, MoSi₂, TiSi₂, CoSi₂ and TiN, and 9 were too high. That misses our mark for the values. The other functionals erred alike. The cell's size and the search's limits explain a part. The rest, which wasn't tested, is probably that real samples are off stoichiometry, and diffuse by clusters of defects or along boundaries. So diffusion in a real film may be many decades faster. The barrier wasn't checked apart from the other terms. In tests, a final mesh 1.6 times as dense moved 9 barriers by 0.01 eV on average (0.4% of their size, and 0.03 eV at most), and 21 vacancies' formation energies by 0.03 eV on average (1.4% of their size, and 0.13 eV at most). Cells of twice the size moved 14 barriers by 0.09 eV on average (3.0% of their size, and 0.39 eV at most), and 12 vacancies' formation energies by 0.07 eV on average (2.3% of their size, and 0.29 eV at most). VASP in our DFT code's place moved 7 barriers by 0.01 eV on average (0.3% of their size, and 0.02 eV at most), and 4 vacancies' formation energies by 0.01 eV on average (0.3% of their size, and 0.02 eV at most). The search can miss a lower path or form. Of 53 routes that a test searched again, twice as hard and with other potentials, 4 ended with a saddle or a resting form over 0.1 eV lower, and 2 with one that much higher, by up to 23% of the barrier. Binding energies are less sure in proportion. The denser mesh moved 7 of them by 0.03 eV on average (9% of their size, and 0.06 eV at most), and the larger cells moved 10 by 0.04 eV (10%, and 0.14 eV at most).", "host": {"name": "HfN", "structure": "rock salt", "space_group": "Fm-3m (225)", "r²SCAN lattice constants, Å": [4.526, 4.526, 4.526], "r²SCAN bulk modulus, GPa": 282, "supercell": "128 sites, at least 12.8 Å from their images", "formation energy, eV per atom": {"r²SCAN": -1.88, "PBEsol": -1.88, "RPBE": -1.46, "optB86b-vdW": -1.88}, "r²SCAN mean Bader charges, e": {"Hf": 2.02, "N": -2.02}, "r²SCAN chemical potentials, in eV from the pure elements'": {"Hf-rich (where N vacancies cost nothing)": {"Hf": -0.43, "N": -3.33}, "N-rich (where Hf vacancies cost nothing)": {"Hf": -1.31, "N": -2.44}}}, "values": {"migration barrier, eV": {"r²SCAN": 3.46, "PBEsol": 3.5, "RPBE": 3.24, "optB86b-vdW": 3.43}, "vacancy's formation energy, eV": {"against pure N": {"r²SCAN": 3.33, "PBEsol": 3.4, "RPBE": 2.54, "optB86b-vdW": 3.44}, "Hf-rich (where N vacancies cost nothing)": {"r²SCAN": 0.0, "PBEsol": 0.0, "RPBE": 0.0, "optB86b-vdW": 0.0}, "N-rich (where Hf vacancies cost nothing)": {"r²SCAN": 0.89, "PBEsol": 1.9, "RPBE": 0.77, "optB86b-vdW": 1.66}}, "activation energy with equilibrium vacancies, eV": {"Hf-rich (where N vacancies cost nothing)": {"r²SCAN": 3.46, "PBEsol": 3.5, "RPBE": 3.24, "optB86b-vdW": 3.43}, "N-rich (where Hf vacancies cost nothing)": {"r²SCAN": 4.17, "PBEsol": 5.26, "RPBE": 3.86, "optB86b-vdW": 4.92}}, "binding energy of the lowest pair, eV": {"r²SCAN": 0.18, "PBEsol": 0.14, "RPBE": 0.15, "optB86b-vdW": 0.16}, "activation energy at a fixed concentration of vacancies, eV": {"r²SCAN": 3.29, "PBEsol": 3.37, "RPBE": 3.09, "optB86b-vdW": 3.26}, "r²SCAN binding energy of a pair 5.54 Å apart, partly with the quicker settings, eV": 0.04, "the path's highest hop that moves the guest": {"in which": "the guest moves 2.99 Å", "its top over the lowest pair, eV": {"r²SCAN": 3.46, "PBEsol": 3.42, "RPBE": 3.24, "optB86b-vdW": 3.41}}, "directions": "That barrier is for travel in all three dimensions.", "agreement": "r²SCAN, PBEsol, RPBE and optB86b-vdW put the migration barrier from 3.24 to 3.50 eV, a spread of 8% of r²SCAN's value."}, "rates": {"about": "Each is log₁₀ of a rate in s⁻¹, as ν exp(−E/kT) with that functional's energy. ν is 3 THz, the frequency in a sine-shaped well of the limiting hop's r²SCAN height, length and mass. That leaves out the entropy and the number of equivalent hops, which can add two or more decades, and an error of 0.1 eV is 0.75 decades at 400 °C.", "one pair's passages over the highest saddle": {"100 °C": {"r²SCAN": -34.3, "PBEsol": -34.8, "RPBE": -31.3, "optB86b-vdW": -33.8}, "400 °C": {"r²SCAN": -13.4, "PBEsol": -13.7, "RPBE": -11.8, "optB86b-vdW": -13.2}, "800 °C": {"r²SCAN": -3.8, "PBEsol": -4.0, "RPBE": -2.8, "optB86b-vdW": -3.6}}}, "the lowest form, in r²SCAN": {"form": "The guest is on a site of N, 0.05 Å from its centre. Empty site: N (4.5 Å from the guest).", "guest's nearest atoms' distances, Å": {"Hf": [2.5, 2.5, 2.5, 2.5, 2.51, 2.53], "N": [3.22, 3.22, 3.22, 3.22, 3.24, 3.24]}, "guest's Bader charge, e": -1.74, "guest's Bader volume, Å³": 21.0, "guest's moment, μB": 0.0, "relaxation volume, Å³": 18.0, "atoms around the guest (x y z from it, Å)": "Hf -0.06 0.00 -2.50; Hf -0.06 -2.50 0.00; Hf -0.05 2.50 0.01; Hf -0.05 0.00 2.50; Hf 2.51 0.01 0.01; Hf -2.53 0.00 0.01; N 2.24 0.00 -2.31; N 2.24 -2.31 0.00; N 2.24 2.32 0.00; N 2.24 0.00 2.32; N -0.04 -2.29 -2.29; N -0.05 2.30 -2.29; N -0.05 -2.29 2.30; N -0.05 2.30 2.30; N -2.35 0.01 -2.30; N -2.35 -2.30 0.01; N -2.35 2.30 0.00; N -2.35 0.00 2.30"}, "the highest saddle, in r²SCAN": {"on a hop in which": "the guest moves 2.99 Å", "guest's nearest atoms' distances, Å": {"Hf": [2.3, 2.3, 2.76, 2.77, 2.78, 2.78], "N": [2.87, 2.88, 2.9, 2.9]}, "guest's Bader charge, e": -1.66, "guest's Bader volume, Å³": 22.2, "guest's moment, μB": 0.0, "relaxation volume, Å³": 21.8, "atoms around the guest (x y z from it, Å)": "Hf -0.03 -1.63 1.63; Hf -0.03 1.63 -1.63; Hf 2.26 -1.13 -1.13; Hf 2.25 1.14 1.13; Hf -2.28 1.13 1.13; Hf -2.27 -1.13 -1.13; N 2.29 -1.23 1.23; N 2.29 1.23 -1.23; N -2.32 -1.23 1.23; N -2.32 1.23 -1.23"}, "path": {"about": "Energies here are r²SCAN's with the quicker settings, over form A, which is the lowest with the final ones. These hops can be repeated without end, and each round advances the guest by 1.6 Å along [0 1 -1] on average.", "forms": {"A": {"energy, eV": 0.0, "form": "The guest is on a site of N, 0.05 Å from its centre. Empty site: N (4.5 Å from the guest)."}, "B": {"energy, eV": 0.14, "form": "The guest is on a site of N, 0.01 Å from its centre. Empty site: N (5.5 Å from the guest)."}, "C": {"energy, eV": 0.07, "form": "The guest is on a site of N, 0.1 Å from its centre. Empty site: N (3.1 Å from the guest)."}}, "hops": [{"from": "A", "to": "B", "in which": "an atom of N moves 3.27 Å", "top, eV": 2.95}, {"from": "B", "to": "C", "in which": "an atom of N moves 3.23 Å", "top, eV": 3.38}, {"from": "C", "to": "C", "in which": "the guest moves 2.99 Å", "top, eV": 3.45}, {"from": "C", "to": "B", "in which": "an atom of N moves 3.23 Å", "top, eV": 3.38}, {"from": "B", "to": "A", "in which": "an atom of N moves 3.27 Å", "top, eV": 2.95}]}, "run_times": ["r²SCAN relaxation of the perfect supercell, in our DFT code (128 atoms): 129 s on 16 vCPUs (AMD EPYC).", "r²SCAN single points at the full cutoff, on the fine mesh with a search for lower electronic states, and on the coarse mesh, in our DFT code, 6 runs (127 to 128 atoms): 49 to 89 s each on one H100.", "single points in PBEsol, RPBE, optB86b-vdW, in our DFT code, 4 runs (127 to 128 atoms): 206 to 1,402 s each on 8 vCPUs (AMD EPYC, Intel Xeon).", "relaxations of a reference crystal or molecule in each functional, in our DFT code, 8 runs (1 to 2 atoms): 8 to 22 s each on 8 vCPUs (AMD EPYC, Intel Xeon).", "a search for forms and paths with the learned potential PET-OMat-S 1.0, which only proposes structures (127 atoms): 852 s on 8 vCPUs (AMD EPYC).", "a stretch of the search for the lowest path, which is many r²SCAN relaxations and elastic bands, in our DFT code (127 atoms): 2,626 s on 16 vCPUs (AMD EPYC).", "r²SCAN single points at the full cutoff, on the fine mesh with a search for lower electronic states, and on the coarse mesh, in our DFT code (127 atoms): 878 s on 32 vCPUs (Intel Xeon).", "a search for single sites' forms with the learned potential PET-OMat-S 1.0, which only proposes structures, 2 runs (127 to 128 atoms): 66 to 258 s each on 4 vCPUs (Intel Xeon).", "r²SCAN relaxations of one site, in our DFT code, 2 runs (127 to 128 atoms): 124 to 157 s each on 8 vCPUs (AMD EPYC, Intel Xeon)."]}